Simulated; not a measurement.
{"formula": "C30H28S2", "space_group": "P-1", "property": "Bader charges", "method": {"name": "r²SCAN+rVV10, with Bader's analysis of the density", "program": "our DFT code", "known_error": "In our tests on over 100 crystals, our DFT code's and VASP's mean charges of an element differed by 0.01 e in the median, and by about 0.3 e at most, in perchlorates, where our DFT code's match a calculation with all the electrons."}, "notes": ["Sites are numbered by element in the order of the structure's list, and are given only where an element's atoms differ by 0.05 e or more.", "A Bader charge is not an oxidation state: in a salt it's usually smaller, and in an alloy it also counts how the atoms share the space.", "Our own script averages the atoms' charges, and gives any maximum of the density on a bond between two like atoms of a non-metal or metalloid to those atoms.", "The remaining notes are on the crystal's structure and ground state.", "In a crystal of molecules, the gap in r²SCAN+rVV10 was typically 35 to 45% narrower than by G₀W₀ in our tests."], "values": {"mean_charges_e": {"C": -0.04, "H": 0.03, "S": 0.28}, "charges_of_unlike_sites_e": {"C1": 0.09, "C2": -0.03, "C3": -0.04, "C4": -0.2, "C5": -0.16, "C6": -0.03, "C7": -0.02, "C8": -0.09, "C9": -0.02, "C10": -0.02, "C11": -0.03, "C12": -0.04, "C13": -0.21, "C14": 0.1, "C15": 0.04, "H1": 0.04, "H2": 0.01, "H3": 0.0, "H4": 0.06, "H5": 0.01, "H6": 0.0, "H7": 0.01, "H8": 0.11, "H9": 0.07, "H10": 0.01, "H11": 0.01, "H12": 0.0, "H13": 0.0, "H14": 0.05}, "mean_basin_volumes_Å3": {"C": 10.6, "H": 6.6, "S": 24.7}}, "structure": {"cell": {"a": 5.959, "b": 8.033, "c": 12.714, "alpha": 87.51, "beta": 77.7, "gamma": 74.62}, "sites": [["C", "2i", 0.0405, 0.275, 0.2799], ["C", "2i", 0.0625, 0.803, 0.7871], ["C", "2i", 0.0621, 0.0411, 0.1614], ["C", "2i", 0.0852, 0.5682, 0.6648], ["C", "2i", 0.1923, 0.4329, 0.6172], ["C", "2i", 0.2732, 0.1927, 0.2911], ["C", "2i", 0.292, 0.9558, 0.1742], ["C", "2i", 0.3082, 0.271, 0.5701], ["C", "2i", 0.3118, 0.2613, 0.8943], ["C", "2i", 0.3332, 0.6442, 0.2033], ["C", "2i", 0.3523, 0.7576, 0.016], ["C", "2i", 0.3946, 0.0362, 0.2396], ["C", "2i", 0.402, 0.9646, 0.5111], ["C", "2i", 0.4169, 0.7768, 0.1245], ["C", "2i", 0.4538, 0.7916, 0.478], ["H", "2i", 0.0243, 0.0158, 0.8888], ["H", "2i", 0.1408, 0.6648, 0.2161], ["H", "2i", 0.1655, 0.7601, 0.0242], ["H", "2i", 0.2412, 0.7408, 0.7978], ["H", "2i", 0.2309, 0.3904, 0.93], ["H", "2i", 0.2465, 0.1691, 0.9502], ["H", "2i", 0.2498, 0.2593, 0.8196], ["H", "2i", 0.3285, 0.7135, 0.4883], ["H", "2i", 0.3562, 0.2521, 0.3418], ["H", "2i", 0.3793, 0.6531, 0.2812], ["H", "2i", 0.3924, 0.8586, 0.9606], ["H", "2i", 0.4173, 0.513, 0.1715], ["H", "2i", 0.4582, 0.6338, 0.979], ["H", "2i", 0.4274, 0.0237, 0.7481], ["S", "2i", 0.1494, 0.1142, 0.5736]], "relaxed_in": "r²SCAN+rVV10", "starting_structure": "a measured one from the Crystallography Open Database"}, "ground_state": {"method": "r²SCAN+rVV10", "program": "our DFT code", "energy_above_hull_meV_per_atom": 182, "magnetic_order": "none"}, "notes_on_the_results": {"notes": ["The basins leave out 4% of the cell, where the density is under 0.001 electrons per bohr³."]}, "run_times": {"this_property": ["Our DFT code, r²SCAN+rVV10 single point with Bader charges (60 atoms, 80 k-points): 57 s on 16 vCPUs (Intel Xeon)."]}}